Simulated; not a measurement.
{"formula": "RbTlCdF4", "space_group": "I4mm", "property": "effective masses", "method": {"name": "r²SCAN without spin–orbit coupling or phonons, as the bare bands' conductivity masses, averaged over each edge's carriers at 300 K", "program": "The DFT code and BoltzTraP2 26.3.1", "known_error": "In our tests against HSE06 with spin–orbit coupling, r²SCAN's mean masses were 8% off for the electrons of 12 semiconductors and 13% off for the holes of nine, which were mostly too light."}, "notes": ["A carrier's mass is the harmonic mean over directions.", "The distance to the next band is the least at one k-point, among the states within 0.1 eV of the edge.", "Spin–orbit coupling on its heavy atoms can change the masses markedly.", "Values are capped at 50 mₑ. A heavier mass is only rough, and the interpolation's noise can make it far too light.", "Coordinates of k are in the reciprocal axes of the conventional cell.", "The remaining notes are on the crystal's structure and ground state.", "Without spin–orbit coupling, the gap in r²SCAN of a halide of Tl or Pb is typically about 10% too narrow."], "values": {"electron_mass_mₑ": 0.59, "electron_masses_by_direction_mₑ": {"in the ab plane": 0.65, "along c": 0.51}, "electron_density_of_states_mass_mₑ": 0.61, "effective_density_of_conduction_states_at_300_K_per_cm3": 1.2e+19, "conduction_bottom_at": "zone-boundary point k = (0, 0, 1)", "distance_to_the_next_conduction_band_eV": 2.62, "hole_mass_mₑ": 2.3, "hole_masses_by_direction_mₑ": {"in the ab plane": 1.5, "along c": "over 50"}, "hole_density_of_states_mass_mₑ": 7.2, "effective_density_of_valence_states_at_300_K_per_cm3": 4.9e+20, "valence_top_at": "near k = (0.5, 0, 0.09)", "distance_to_the_next_valence_band_eV": 0.58}, "structure": {"cell": {"a": 4.401, "c": 13.79}, "sites": [["Rb", "2a", 0, 0, 0], ["Tl", "2a", 0, 0, 0.294], ["Cd", "2a", 0, 0, 0.645], ["F", "2a", 0, 0, 0.4823], ["F", "2a", 0, 0, 0.8048], ["F", "4b", 0, 0.5, 0.1418]], "relaxed_in": "r²SCAN", "starting_structure": "a calculated one from the Alexandria database"}, "ground_state": {"method": "r²SCAN", "program": "dft", "energy_above_hull_meV_per_atom": 29, "magnetic_order": "none"}, "notes_on_the_results": {"notes": ["Holes, whose edge lies at a point near k = (0.5, 0, 0.09): 1.53 mₑ in the ab plane and 240 along c, with a harmonic mean of 2.29. Their density-of-states mass, with all bands and valleys, is 7.23 mₑ. At the edge's own wavevector, the next band lies 0.67 eV lower. Among the states within 0.1 eV of the edge, that vertical distance falls to about 0.58 eV."]}, "run_times": {"this_property": ["r²SCAN single point with band energies, 5 runs (7 atoms, 75 k-points): from 6 s (bands at 3 k-points) to 44 s (bands at 244 k-points) on 4 vCPUs (Intel Xeon), summing to 97 s.", "r²SCAN single point with band energies, 2 runs (7 atoms, 75 k-points, bands at 320 k-points): 8 to 16 s each on 16 vCPUs (Intel Xeon).", "BoltzTraP2, band interpolation and Boltzmann transport (7 atoms, 3 bands, 484 irreducible k-points): 15 s on 4 vCPUs (AMD EPYC).", "Together these used 14 vCPU-minutes."]}}